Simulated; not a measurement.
{"formula": "Ca4CdF10", "space_group": "R-3m", "property": "refractive index and optical absorption", "method": {"name": "r²SCAN by independent particles, moved to HSE06's gap, without excitons, local fields, phonons or spin–orbit coupling", "program": "dft", "known_error": "In our tests on 54 crystals with direct gaps over 1.2 eV, it missed the refractive index measured below the gap by 3% on average, while Abbe numbers were about a quarter too high, and absorption near the edge was often only half the measured."}, "notes": ["The onsets rest on HSE06's gap, which is too narrow in such halides, and leave out excitons, which lower a real edge and so take back part of that error. In our tests on five, that gap lay from 1.5 eV under the measured edge of absorption to 0.3 above it.", "The remaining notes are on the crystal's structure and ground state.", "The gap of a halide in r²SCAN is typically 25 to 35% too narrow, by our tests."], "structure": {"cell": {"a": 3.838, "c": 47.046}, "sites": [["Ca", "6c", 0, 0, 0.2001], ["Ca", "6c", 0, 0, 0.3996], ["Cd", "3a", 0, 0, 0], ["F", "6c", 0, 0, 0.0496], ["F", "6c", 0, 0, 0.15], ["F", "6c", 0, 0, 0.2502], ["F", "6c", 0, 0, 0.3497], ["F", "6c", 0, 0, 0.4498]], "relaxed_in": "r²SCAN", "starting_structure": "a calculated one from the Alexandria database"}, "values": {"refractive_index_at_long_wavelengths": 1.49, "electronic_permittivity": 2.21, "refractive_index_at_589_nm": 1.5, "refractive_index_at_589_nm_by_polarisation": {"across c": 1.5, "along c": 1.49}, "birefringence_at_long_wavelengths": 0.001, "birefringence_at_589_nm": 0.001, "abbe_number": 94, "onset_of_direct_absorption_at_1_per_μm_eV": 7.45, "onset_above_band_gap_eV": 0.51, "onset_of_direct_absorption_at_10_per_μm_eV": 8.19, "direct_absorption_at_589_nm_per_μm": 0, "efficiency_of_an_ideal_solar_cell_0.5_μm_thick_by_direct_absorption_percent": 0.0}, "ground_state": {"method": "r²SCAN", "program": "dft", "energy_above_hull_meV_per_atom": 1, "magnetic_order": "none"}, "notes_on_the_results": {"notes": ["Every transition is moved up by 1.46 eV, which makes the least direct gap 7.26 eV, as in HSE06. The band gap in HSE06 is 6.94 eV, and without phonons nothing is absorbed between the two.", "The transition across r²SCAN's least direct gap, at Γ, is forbidden or nearly so: its Kane energy 2|p|²/m is under 0.01 eV. The first transition at that point whose mean Kane energy is 1 eV or more lies 0.24 eV higher.", "Some polarisation reaches 1 per μm at 7.39 eV, and at 7.50 eV all of them do, a spread of 0.11 eV. By axis, it is first reached at 7.39 eV across c and 7.50 eV along c.", "Up to 14 eV, the mean ε₂, smoothed by 0.1 eV, has peaks of 0.43 at 8.3 eV and 3.8 at 12.9 eV."]}, "run_times": {"this_property": ["HSE06 single point with band energies (15 atoms, 25 k-points, bands at 3 k-points): 19 s on 16 vCPUs (Intel Xeon).", "r²SCAN single point with independent-particle optics (15 atoms, 100 k-points, 132 bands, k·p interpolation between the k-points): 25 s on 4 vCPUs (Intel Xeon).", "r²SCAN single point with independent-particle optics (15 atoms, 100 k-points, 1 k-point for the optics, 51 empty bands): 13 s on 4 vCPUs (Intel Xeon).", "Together these used 7.6 vCPU-minutes."]}}